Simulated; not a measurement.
{"formula": "Ba2Rh2Zn", "space_group": "Immm", "property": "Bader charges", "method": {"name": "r²SCAN, with Bader's analysis of the density", "program": "our DFT code", "known_error": "In our tests on over 100 crystals, our DFT code's and VASP's mean charges of an element differed by 0.01 e in the median, and by about 0.3 e at most, in perchlorates, where our DFT code's match a calculation with all the electrons."}, "notes": ["A Bader charge is not an oxidation state: in a salt it's usually smaller, and in an alloy it also counts how the atoms share the space.", "Our own script averages the atoms' charges, and gives any maximum of the density on a bond between two like atoms of a non-metal or metalloid to those atoms.", "Electrons between the atoms, as in an electride, count as an atom's unless the density has a maximum there."], "values": {"mean_charges_e": {"Ba": 1.07, "Rh": -1.07, "Zn": -0.01}, "mean_basin_volumes_Å3": {"Ba": 26.6, "Rh": 25.7, "Zn": 18.7}}, "structure": {"cell": {"a": 4.222, "b": 6.101, "c": 9.578}, "sites": [["Ba", "4i", 0, 0, 0.3079], ["Rh", "4g", 0, 0.2339, 0], ["Zn", "2b", 0, 0.5, 0.5]], "relaxed_in": "r²SCAN", "starting_structure": "a calculated one from the Open Quantum Materials Database"}, "ground_state": {"method": "r²SCAN", "program": "our DFT code", "energy_above_hull_meV_per_atom": 18, "magnetic_order": "none"}, "notes_on_the_results": {"notes": ["The remaining notes are on the crystal's structure and ground state.", "The crystal lies 18 meV per atom above another structure of this formula, one from Alexandria in space group R-3m."]}, "run_times": {"this_property": ["Our DFT code, r²SCAN single point with Bader charges (5 atoms, 768 k-points): 18 s on 4 vCPUs (AMD EPYC)."]}}